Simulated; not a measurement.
{"material": "amorphous Hf₃₈Al₃₆Zr₂₆ oxide", "family": "amorphous high-κ oxides", "design": {"base": "Zr", "second": "Hf", "second_percent": 38, "third": "Al", "third_percent": 36, "fourth": null, "fourth_percent": 0, "nitrogen": 0}, "nominal_atomic_percent": {"Al": 12.77, "Hf": 13.48, "O": 64.54, "Zr": 9.22}, "method": "One cell of this glass, which learned potentials quenched from the melt and DFT then relaxed. One cell's values scatter about the glass's. Springs kept the hot anions from pairing. So fast a quench leaves more disorder than a real glass has, and the composition may really crystallise or unmix. VASP then calculated the cells in r²SCAN+rVV10 at one k-point, without spin. A cell counts as relaxed if no force is over 0.15 eV/Å. A learned potential proposes how the ions follow a strain or a field, and directions in which it slides are pinned. That can leave one cell's modulus a fifth too high. The moduli are Voigt's averages, an upper bound. Neighbours are counted within 1.32 times the cation's usual distance to its three nearest anions, and their means are over the cations. The mean bond length averages each kind of bond's median. The formation energy is from the elements' crystals and molecules, whose runs had their own cutoff and k-meshes, with no correction. The electrons' responses are plain r²SCAN's. The spectrum is of independent electrons on a finer mesh, with the empty bands raised by HSE06's shift. Tauc's line is fitted where α is 30,000 to 200,000 per cm, and no gap is given where it ends well below the cells' lowest transitions. The index is at 633 nm, from ε∞ in a finite field, with that spectrum's dispersion.", "check_against_measurements": {"summary": "Against measurements on dense films and bulk glasses of oxides and oxynitrides, this method's mean error, and its root-mean-square error in a change, were: density 1% low and 5% (45 cases); Young's modulus 18% low and 21% (29 cases); index 1% high and 3% (34 cases); dielectric constant κ 3% low and 37% (76 cases); Tauc gap 13% low and 23% (31 cases, and 1 with no value). Over amorphous materials of all sorts, they were 1% high and 2% for 50 bond lengths, and 1% high and 13% for 53 coordination numbers. No formation energy or thermal conductivity was compared.", "properties": {"density": {"bar": "met", "least_change_taken_as_resolved": "12%"}, "Young's modulus": {"bar": "missed, with an error in a change of 21% (23% among films), against a bar of 11% and 64% for predicting no change", "least_change_taken_as_resolved": "26%"}, "refractive index": {"bar": "missed, with an error in a change of 4.1% among films, against a bar of 3.5% and 19% for predicting no change", "least_change_taken_as_resolved": "7%"}, "dielectric constant κ": {"bar": "missed, with an error in a change of 37% (45% among films), against a bar of 15% and 90% for predicting no change", "least_change_taken_as_resolved": "57%"}, "Tauc gap": {"bar": "missed, with an error in a change of 23%, against a bar of 9% and 39% for predicting no change", "least_change_taken_as_resolved": "26%"}, "mean bond length": {"bar": "missed, with an error in a change of 2.7% among films, against a bar of 2% and 22% for predicting no change", "least_change_taken_as_resolved": "4%"}, "mean coordination number": {"bar": "missed, with an error in a change of 13% (15% among films), against a bar of 10% and 69% for predicting no change", "least_change_taken_as_resolved": "17%"}}}, "atoms_in_the_cell": {"Al": 14, "Hf": 14, "O": 67, "Zr": 9}, "density_g_per_cm3": 6.314, "youngs_modulus_gpa": 146.16, "mean_coordination": 5.703, "mean_bond_length_angstrom": 2.035, "formation_energy_ev_per_atom": -3.527, "static_dielectric_constant": 14.615, "refractive_index": 1.973, "tauc_gap_ev": 5.461, "bulk_modulus_gpa": 125.756, "shear_modulus_gpa": 55.945, "electronic_dielectric_constant": 3.79, "hse06_gap_between_levels_at_gamma_ev": 5.481, "failures": [], "structure_from_the_learned_potential": {"cubic_cell_side_angstrom": 10.782, "positions_angstrom": {"Al": [[7.147, 1.91, 4.874], [1.637, 1.067, 8.544], [8.306, 3.354, 10.048], [2.763, 6.158, 0.821], [4.178, 8.249, 5.309], [9.706, 0.6, 10.025], [4.113, 3.085, 1.46], [0.12, 4.591, 9.288], [7.416, 10.16, 3.118], [0.4, 7.429, 9.444], [0.098, 9.16, 1.046], [3.266, 0.216, 5.859], [5.192, 4.217, 4.19], [3.344, 4.114, 8.943]], "Hf": [[8.686, 5.457, 7.334], [2.518, 3.563, 6.249], [6.456, 1.088, 10.728], [7.384, 7.196, 4.151], [3.177, 0.344, 0.43], [4.486, 9.698, 8.413], [10.294, 9.659, 4.244], [3.136, 6.92, 8.432], [0.172, 9.516, 7.235], [1.864, 5.66, 3.975], [9.965, 4.076, 4.264], [10.029, 1.995, 6.755], [6.118, 2.851, 7.441], [1.527, 1.749, 3.584]], "O": [[1.279, 3.861, 3.024], [8.425, 6.27, 5.565], [7.142, 0.415, 1.661], [6.979, 8.077, 10.529], [4.06, 9.995, 1.968], [1.963, 6.567, 10.086], [1.035, 4.671, 5.559], [5.847, 6.144, 0.958], [5.95, 8.225, 5.337], [1.558, 6.368, 2.084], [0.099, 8.484, 2.68], [7.801, 5.01, 10.503], [3.09, 0.156, 9.182], [7.643, 1.512, 6.571], [10.449, 6.077, 8.473], [6.275, 5.529, 3.797], [6.411, 9.496, 8.05], [10.461, 7.583, 0.31], [3.055, 4.377, 0.907], [3.084, 7.306, 4.254], [5.152, 10.276, 10.454], [8.702, 9.376, 7.081], [9.567, 2.236, 10.709], [10.214, 0.204, 5.886], [3.546, 4.539, 4.684], [5.339, 3.571, 2.556], [1.699, 3.823, 9.501], [8.258, 6.593, 2.386], [7.742, 6.947, 8.366], [2.828, 1.917, 1.943], [9.061, 0.163, 3.204], [4.094, 2.942, 7.819], [6.511, 8.676, 2.645], [1.32, 10.559, 3.603], [3.521, 9.738, 4.648], [2.818, 5.152, 7.514], [0.086, 2.349, 4.875], [4.808, 0.148, 6.762], [9.226, 4.278, 2.294], [6.813, 4.646, 7.715], [9.474, 3.702, 8.633], [8.252, 2.685, 3.794], [2.915, 1.816, 5.14], [0.285, 8.459, 5.614], [1.557, 1.488, 10.407], [10.769, 4.773, 0.285], [6.604, 0.31, 4.425], [6.945, 2.446, 9.215], [1.934, 10.693, 7.027], [4.474, 5.338, 9.434], [5.875, 3.062, 5.346], [4.538, 7.905, 9.531], [10.156, 8.889, 9.06], [3.685, 7.511, 1.5], [1.202, 2.444, 7.378], [7.349, 2.851, 0.902], [0.139, 1.888, 2.083], [1.803, 9.625, 0.909], [3.893, 8.204, 7.035], [9.907, 10.504, 0.695], [10.592, 5.968, 3.837], [8.269, 9.044, 4.481], [1.536, 8.134, 8.214], [4.613, 2.01, 0.165], [8.013, 0.102, 9.705], [10.591, 0.671, 8.483], [9.181, 3.785, 6.119]], "Zr": [[6.343, 6.207, 9.728], [2.583, 8.931, 2.831], [7.104, 4.826, 1.84], [8.123, 8.896, 9.036], [10.216, 6.181, 1.822], [5.386, 8.478, 1.011], [7.019, 9.911, 6.144], [8.909, 1.767, 1.985], [1.158, 3.147, 0.796]]}}, "structure_relaxed_by_dft": {"cubic_cell_side_angstrom": 10.785, "positions_angstrom": {"Al": [[7.17, 1.907, 4.876], [1.639, 1.075, 8.545], [8.3, 3.347, 10.046], [2.762, 6.165, 0.826], [4.168, 8.249, 5.316], [9.72, 0.609, 10.017], [4.109, 3.086, 1.456], [0.112, 4.598, 9.298], [7.401, 10.151, 3.12], [0.41, 7.444, 9.449], [0.087, 9.176, 1.051], [3.277, 0.227, 5.864], [5.191, 4.205, 4.187], [3.337, 4.117, 8.935]], "Hf": [[8.693, 5.46, 7.33], [2.51, 3.566, 6.249], [6.454, 1.081, 10.727], [7.366, 7.191, 4.151], [3.171, 0.354, 0.425], [4.493, 9.697, 8.417], [10.285, 9.635, 4.251], [3.133, 6.922, 8.435], [0.185, 9.517, 7.236], [1.864, 5.658, 3.971], [9.982, 4.061, 4.25], [10.031, 1.986, 6.739], [6.123, 2.852, 7.435], [1.533, 1.738, 3.585]], "O": [[1.293, 3.85, 3.024], [8.419, 6.296, 5.575], [7.124, 0.392, 1.66], [6.983, 8.089, 10.532], [4.061, 10.017, 1.965], [1.965, 6.579, 10.092], [1.031, 4.67, 5.549], [5.846, 6.155, 0.953], [5.938, 8.219, 5.344], [1.556, 6.367, 2.088], [0.063, 8.467, 2.672], [7.785, 4.995, 10.517], [3.094, 0.174, 9.179], [7.67, 1.521, 6.574], [10.456, 6.088, 8.482], [6.28, 5.514, 3.801], [6.418, 9.491, 8.055], [10.465, 7.599, 0.306], [3.054, 4.386, 0.921], [3.092, 7.309, 4.248], [5.139, 10.282, 10.447], [8.719, 9.386, 7.092], [9.587, 2.247, 10.698], [10.225, 0.195, 5.867], [3.551, 4.54, 4.69], [5.345, 3.563, 2.551], [1.696, 3.829, 9.516], [8.247, 6.61, 2.388], [7.764, 6.946, 8.384], [2.822, 1.916, 1.936], [9.059, 0.116, 3.183], [4.1, 2.956, 7.807], [6.498, 8.667, 2.654], [1.303, 10.552, 3.599], [3.52, 9.744, 4.658], [2.799, 5.155, 7.516], [0.116, 2.345, 4.89], [4.817, 0.159, 6.776], [9.206, 4.298, 2.294], [6.82, 4.646, 7.711], [9.459, 3.722, 8.638], [8.293, 2.644, 3.789], [2.92, 1.816, 5.135], [0.287, 8.442, 5.621], [1.541, 1.481, 10.414], [10.765, 4.783, 0.293], [6.617, 0.309, 4.434], [6.939, 2.438, 9.209], [1.942, 10.7, 7.024], [4.467, 5.34, 9.431], [5.898, 3.062, 5.342], [4.543, 7.902, 9.541], [10.176, 8.92, 9.078], [3.684, 7.519, 1.501], [1.206, 2.445, 7.379], [7.359, 2.82, 0.892], [0.124, 1.909, 2.106], [1.794, 9.634, 0.918], [3.893, 8.209, 7.044], [9.915, 10.541, 0.705], [10.592, 5.96, 3.835], [8.258, 9.036, 4.499], [1.544, 8.15, 8.22], [4.61, 2.014, 0.163], [8.024, 0.108, 9.72], [10.596, 0.677, 8.472], [9.2, 3.794, 6.108]], "Zr": [[6.338, 6.213, 9.732], [2.597, 8.944, 2.832], [7.113, 4.824, 1.838], [8.135, 8.896, 9.043], [10.203, 6.206, 1.831], [5.386, 8.482, 1.002], [7.027, 9.901, 6.145], [8.915, 1.724, 1.968], [1.145, 3.155, 0.799]]}}, "run_times": ["melt and quench on the learned potential PET-MAD-S 1.6 (with VASP's single points, to correct its pressure), 6 runs (96 to 104 atoms): 3,012 to 6,891 s each on 4 vCPUs (AMD EPYC, Intel Xeon).", "r²SCAN+rVV10 relaxation in VASP, 6 runs (96 to 104 atoms): 223 to 535 s each on 16 vCPUs (AMD EPYC, Intel Xeon).", "r²SCAN response to a field in VASP, 4 runs (96 to 104 atoms): 788 to 1,906 s each on 16 vCPUs (AMD EPYC).", "r²SCAN+rVV10 force constants in VASP, 4 runs (96 to 104 atoms): 300 to 639 s each on 16 vCPUs (AMD EPYC).", "r²SCAN+rVV10 elastic constants in VASP, 6 runs (96 to 104 atoms): 553 to 1,159 s each on 16 vCPUs (AMD EPYC, Intel Xeon).", "HSE06 levels in VASP, 4 runs (96 to 104 atoms): 114 to 300 s each on 16 vCPUs (AMD EPYC, Intel Xeon).", "r²SCAN optical spectrum in VASP, 4 runs (96 to 104 atoms): 353 to 819 s each on 16 vCPUs (AMD EPYC)."]}